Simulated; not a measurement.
{"formula": "La2AgP2O", "space_group": "C2/m", "property": "point defect", "of": {"defect": "Ag vacancy"}, "method": {"name": "r²SCAN supercell at one k-point, searched from several starting structures in PBEsol, corrected for its size, and set against HSE06's band edges", "program": "VASP 6.6.1, with our DFT code for the band edges and the permittivity, and pydefect 0.10.1 for the correction"}, "notes": ["O₂ is taken as no richer than at 1000 K and 1 bar, and all else is at 0 K.", "The remaining notes are on the crystal's structure and ground state.", "r²SCAN puts Cu's and Ag's filled d levels too high, so such a compound's gap is typically 0.6 to 1.1 eV too narrow, and can close."], "caution": "Some of these results are doubtful; see the notes after them.", "structure": {"cell": {"a": 15.312, "b": 4.34, "c": 10.157, "beta": 131.01}, "sites": [["La", "4i", 0.1339, 0, 0.3119], ["La", "4i", 0.1726, 0, 0.7307], ["Ag", "4i", 0.4109, 0, 0.1223], ["P", "4i", 0.1517, 0, 0.0312], ["P", "4i", 0.454, 0, 0.55], ["O", "4i", 0.278, 0, 0.6286]], "relaxed_in": "r²SCAN", "starting_structure": "a calculated one, made by putting other elements into a structure from the Materials Project or the Crystallography Open Database and relaxing it with the learned potential PET-OMat"}, "values": {"host_band_gap_eV": 0.58, "stable_charges": [0, -1], "transition_levels": [{"charges": "0/-1", "above_valence_band_eV": 0.01, "below_conduction_band_eV": 0.56, "kind": "shallow acceptor"}], "formation_energy_with_fermi_level_at_valence_band_top_eV": {"0": 0.74, "-1": 0.76}, "formation_energy_with_fermi_level_in_mid_gap_eV": 0.47, "growth_for_these_energies": {"favours_the_defect": "most", "chemical_potentials_from_elements_at_0_K_eV": {"Ag": 0.0}, "in_equilibrium_with": ["the phases into which the crystal would decompose, in its place", "elemental Ag"]}}, "ground_state": {"method": "r²SCAN", "program": "our DFT code", "energy_above_hull_meV_per_atom": 6, "magnetic_order": "none"}, "notes_on_the_results": {"notes": ["Charges from +3 to −1 were calculated, in a supercell of 48 atoms whose images lie 10.0 Å apart. There, at one mean-value k-point, away from Γ, VASP relaxed eleven defect structures with PBEsol, and then, with r²SCAN, the best at each charge that the defect held. A relaxation stops, often at its first step in the second functional, once it is predicted to gain under 4 meV more in the first or 8 meV in the second, and that gain is counted. One that runs out of steps may have up to 50 meV left. The size correction (after Kumagai and Oba) uses a static permittivity of 23 to 30 by axis, from our DFT code's perturbation theory with r²SCAN. That functional gives this crystal a direct gap of only 0.41 eV, so the permittivity is a rough one, from a coarse k-mesh that avoids the points of high symmetry.", "Aligned by the mean electrostatic potential, HSE06's valence-band top lies 0.21 eV below r²SCAN's, and its conduction-band bottom 0.01 eV above r²SCAN's, whose gap is 0.35 eV with the supercell's settings. Unless it is said below, a deep level stays put while those edges move, so its depth changes by that edge's shift.", "The level (0/−1) is shallow: no deeper state of its hole was found by a search that began in PBEsol, and a hydrogen-like model with a calculated band mass of 0.6 free-electron masses binds it by roughly 0.013 eV.", "At a charge of −1, its 3 nearest P (at first 2.47 to 2.51 Å away) move about 0.05 Å inwards.", "These energies put the crystal 6 meV per atom above its competing phases of other formulas, which is within the functional's error, so it is taken as level with them, which narrows the chemical potentials' range or fixes them.", "Much of the conduction-band bottom lies on La, whose 4f levels r²SCAN misplaces, so the defect's levels are less sure than usual."], "on_the_method": {"known_error": "This sort of defect wasn't checked systematically, but donors' levels deeper than 0.1 eV were 0.4 eV from measured ones on average, and anion vacancies' 0.6 eV; formation energies were 0.5 eV off for Schottky and Frenkel pairs, nearly all in halides, and a like calculation of neutral oxygen vacancies was 0.8 eV off."}}, "run_times": {"this_property": ["Our DFT code, r²SCAN single point (12 atoms, 40 k-points): 7 s on 4 vCPUs (Intel Xeon).", "Our DFT code, HSE06 single point with band energies (12 atoms, 72 k-points, bands at 3 k-points): 4.6 min on 16 vCPUs (Intel Xeon).", "Our DFT code, HSE06 single point (12 atoms, 72 k-points): 2.4 min on 16 vCPUs (Intel Xeon).", "Our DFT code, r²SCAN single point with band energies (12 atoms, 81 k-points, bands at 4 k-points): 13 s on 4 vCPUs (Intel Xeon).", "Our DFT code, r²SCAN DFPT permittivity and Born charges with their ground state (12 atoms, 45 k-points): 2.1 min on 16 vCPUs (Intel Xeon).", "Our DFT code, r²SCAN DFPT Γ-point phonons with their ground state (12 atoms, 45 k-points): 9.3 min on 16 vCPUs (Intel Xeon).", "pydefect, finite-size charge corrections, 10 runs: 2 to 3 s each on 4 vCPUs (AMD EPYC), summing to 27 s.", "Its runs, timed or not, include those on the perfect crystal, and any on an element, but not those behind its hull of competing phases."]}}